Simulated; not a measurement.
{"formula": "In3(BF4)2", "space_group": "R-3m", "property": "electric field gradients and quadrupole couplings", "method": {"name": "r²SCAN", "program": "dft", "known_error": "In our tests on 74 crystals, 83 quadrupole couplings of various elements lay typically 10% from the measured ones, and within 25% four times in five, though small ones can be far off."}, "notes": ["The gradients are for atoms at rest. Vzz is the tensor's principal value of largest size. A coupling is the size of eQVzz/h, for the isotope's tabulated quadrupole moment Q (Stone, IAEA, INDC(NDS)-0833, 2021). A site's number counts its element's sites in the structure's order.", "Spin–orbit coupling is left out, which can move the gradients at and beside In. In our tests it moved some heavy elements' by next to nothing, and Bi's in Bi₂Se₃ by over half."], "caution": "Some of these results are doubtful; see the notes after them.", "values": {"sites": {"In1": {"Vzz_1e21_V_per_m2": -0.78, "asymmetry": 0.0, "Vzz_axis": "along c", "isotope": "115In", "quadrupole_coupling_size_MHz": 14.5, "highest_NQR_line_MHz": 2.41}, "In2": {"Vzz_1e21_V_per_m2": 27.6, "asymmetry": 0.0, "Vzz_axis": "along c", "isotope": "115In", "quadrupole_coupling_size_MHz": 515, "highest_NQR_line_MHz": 85.8}, "B": {"Vzz_1e21_V_per_m2": 0.0}, "F1": {"Vzz_1e21_V_per_m2": 13.8, "asymmetry": 0.0}, "F2": {"Vzz_1e21_V_per_m2": 14.5, "asymmetry": 0.11}}}, "structure": {"cell": {"a": 5.147, "c": 29.355}, "sites": [["In", "3a", 0, 0, 0], ["In", "6c", 0, 0, 0.1609], ["B", "6c", 0, 0, 0.4021], ["F", "6c", 0, 0, 0.3543], ["F", "18h", 0.1487, 0.8513, 0.5823]], "relaxed_in": "r²SCAN", "starting_structure": "a calculated one from the Alexandria database"}, "ground_state": {"method": "r²SCAN", "program": "dft", "energy_above_hull_meV_per_atom": 61, "magnetic_order": "none"}, "notes_on_the_results": {"notes": ["By Löwdin's projections, In1's p orbital along the axis of Vzz holds 0.14 electrons, and the two across it 0.13 each on average; In2's p orbital along the axis of Vzz holds 0.14 electrons, and the two across it 0.57 each on average. These counts move charge from anions to cations, so they compare only between sites with like neighbours, and to about 0.03 electron. In our tests such counts followed large changes of a gradient, but not always those of about 10%.", "At B, Vzz is under 0.005 in size, and is counted as zero.", "At F1 and F2, a coarser mesh of k-points may change the gradient by up to a quarter, or by 0.04 × 10²¹ V/m² where it is small.", "The remaining notes are on the crystal's structure and ground state.", "In our runs, under 1% of the halogen-rich crystals that began from a measured structure were metals without moments. So the real crystal may distort, split its valences or take moments, and have a gap, though HSE06 seldom opened one in such a metal's own structure."]}, "run_times": {"this_property": ["r²SCAN single point with electric field gradients (13 atoms, 1,323 k-points): 9 s on 16 vCPUs (AMD EPYC).", "r²SCAN single point with electric field gradients (13 atoms, 400 k-points): 12 s on 4 vCPUs (AMD EPYC).", "r²SCAN single point (13 atoms, 400 k-points): 19 s on 4 vCPUs (AMD EPYC).", "Together these used 4.5 vCPU-minutes."]}}